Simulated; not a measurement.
{"series": "surface segregation, as the crystal changes (dopant: Ge; its sublattice: cation sites; face: (110); cover: none)", "what_changes": "the crystal", "about": "These values are gathered from the members' own records, and the series may have further members that aren't given here. A pair of members is compared in the methods that have both. The methods disagree on it if two put it in opposite orders, each by more than any stated margin, and it's otherwise too close to tell if one is within that margin. Signs are counted likewise. A percentage is null where the mean size is within the margin. Agreement between methods doesn't show that they're right.", "quantities": [{"quantity": "the segregation energy from a deep layer to the lowest site in the outermost layer of the atoms that it replaces, with any cover left in place, in eV", "methods_and_checks": ["Plane-wave PAW DFT on slabs in the DFT code, with no zero-point terms. The structures were relaxed with r²SCAN+rVV10, and any other method is a single point on those. This sort of step missed our check against measurements. Against 6 measured segregation enthalpies on Si(001) and Ge(001), r²SCAN+rVV10 was off by 0.29 eV on average (53% of their mean size), and too low in 4. On the same structures the error was 0.30 eV (53%) in HSE06-D3(BJ), 0.26 eV (47%) in rev-vdW-DF2, 0.28 eV (51%) in RPBE. Of 9 differences over 0.3 eV between those cases, r²SCAN+rVV10 had the right sign in 8, and was off by 0.39 eV (72%) on average. The references are all one laboratory's, from growth that may not have reached equilibrium, and no compound was checked. RPBE has no dispersion term, so can put a state that dispersion binds, as it does a large adsorbed molecule, far too high. The methods' agreement is therefore also counted without it. "], "members": [{"member": "AlAs", "r²SCAN+rVV10": -0.94, "HSE06-D3(BJ)": -1.03, "rev-vdW-DF2": -0.77, "RPBE": -0.79}, {"member": "AlSb", "r²SCAN+rVV10": -0.68, "HSE06-D3(BJ)": -0.75, "rev-vdW-DF2": -0.53, "RPBE": -0.57}, {"member": "GaAs", "note": "On a finer k-mesh, r²SCAN+rVV10 gives -0.83 eV.", "r²SCAN+rVV10": -0.89, "HSE06-D3(BJ)": -0.98, "rev-vdW-DF2": -0.64, "RPBE": -0.66}, {"member": "GaP", "note": "On a finer k-mesh, r²SCAN+rVV10 gives -0.93 eV. The program warned of one of its states in HSE06-D3(BJ).", "r²SCAN+rVV10": -1.01, "HSE06-D3(BJ)": -1.12, "rev-vdW-DF2": -0.84, "RPBE": -0.89}, {"member": "GaSb", "note": "On a finer k-mesh, r²SCAN+rVV10 gives -0.6 eV.", "r²SCAN+rVV10": -0.65, "HSE06-D3(BJ)": -0.74, "rev-vdW-DF2": -0.43, "RPBE": -0.45}, {"member": "InAs", "note": "On a finer k-mesh, r²SCAN+rVV10 gives -0.4 eV.", "r²SCAN+rVV10": -0.5, "HSE06-D3(BJ)": -0.58, "rev-vdW-DF2": -0.26, "RPBE": -0.28}, {"member": "InP", "note": "Its own record lists a doubt.", "r²SCAN+rVV10": -0.72, "HSE06-D3(BJ)": -0.8, "rev-vdW-DF2": -0.48, "RPBE": -0.52}, {"member": "InSb", "r²SCAN+rVV10": -0.37, "HSE06-D3(BJ)": -0.45, "rev-vdW-DF2": -0.18, "RPBE": -0.2}], "agreement": {"margin": 0.03, "all methods but RPBE": {"on_each_member's_sign": {"agree": 8, "disagree": 0}, "on_each_pair's_order": {"agree": 26, "disagree": 1, "too_close_to_tell": 1}}, "all methods": {"on_each_member's_sign": {"agree": 8, "disagree": 0}, "on_each_pair's_order": {"agree": 26, "disagree": 1, "too_close_to_tell": 1}}, "HSE06-D3(BJ) against r²SCAN+rVV10": {"on_each_member's_sign": {"agree": 8, "disagree": 0}, "on_each_pair's_order": {"agree": 27, "disagree": 0, "too_close_to_tell": 1}, "mean_difference": -0.0863, "mean_absolute_difference_as_percent_of_the_mean_size": 12.0, "mean_absolute_difference_in_changes_between_members_as_percent_of_their_mean_size": 5.0}, "rev-vdW-DF2 against r²SCAN+rVV10": {"on_each_member's_sign": {"agree": 8, "disagree": 0}, "on_each_pair's_order": {"agree": 26, "disagree": 1, "too_close_to_tell": 1}, "mean_difference": 0.204, "mean_absolute_difference_as_percent_of_the_mean_size": 28.3, "mean_absolute_difference_in_changes_between_members_as_percent_of_their_mean_size": 17.3}, "RPBE against r²SCAN+rVV10": {"on_each_member's_sign": {"agree": 8, "disagree": 0}, "on_each_pair's_order": {"agree": 26, "disagree": 1, "too_close_to_tell": 1}, "mean_difference": 0.175, "mean_absolute_difference_as_percent_of_the_mean_size": 24.3, "mean_absolute_difference_in_changes_between_members_as_percent_of_their_mean_size": 20.4}}}, {"quantity": "the segregation energy from a deep layer to the lowest site in the second outermost layer of the atoms that it replaces, with any cover left in place, in eV", "methods_and_checks": ["Plane-wave PAW DFT on slabs in the DFT code, with no zero-point terms. The structures were relaxed with r²SCAN+rVV10, and any other method is a single point on those. This sort of step missed our check against measurements. Against 6 measured segregation enthalpies on Si(001) and Ge(001), r²SCAN+rVV10 was off by 0.29 eV on average (53% of their mean size), and too low in 4. On the same structures the error was 0.30 eV (53%) in HSE06-D3(BJ), 0.26 eV (47%) in rev-vdW-DF2, 0.28 eV (51%) in RPBE. Of 9 differences over 0.3 eV between those cases, r²SCAN+rVV10 had the right sign in 8, and was off by 0.39 eV (72%) on average. The references are all one laboratory's, from growth that may not have reached equilibrium, and no compound was checked. RPBE has no dispersion term, so can put a state that dispersion binds, as it does a large adsorbed molecule, far too high. The methods' agreement is therefore also counted without it. "], "members": [{"member": "AlAs", "note": "The program warned of one of its states in HSE06-D3(BJ).", "r²SCAN+rVV10": -0.27, "HSE06-D3(BJ)": -0.36, "rev-vdW-DF2": -0.2, "RPBE": -0.25}, {"member": "AlSb", "note": "On a finer k-mesh, r²SCAN+rVV10 gives -0.15 eV. The program warned of one of its states in RPBE.", "r²SCAN+rVV10": -0.12, "HSE06-D3(BJ)": -0.13, "rev-vdW-DF2": -0.11, "RPBE": -0.08}, {"member": "GaAs", "note": "The program warned of one of its states in HSE06-D3(BJ).", "r²SCAN+rVV10": -0.26, "HSE06-D3(BJ)": -0.33, "rev-vdW-DF2": -0.13, "RPBE": -0.11}, {"member": "GaP", "note": "On a finer k-mesh, r²SCAN+rVV10 gives -0.35 eV. The program warned of one of its states in HSE06-D3(BJ).", "r²SCAN+rVV10": -0.41, "HSE06-D3(BJ)": -0.5, "rev-vdW-DF2": -0.34, "RPBE": -0.34}, {"member": "GaSb", "note": "On a finer k-mesh, r²SCAN+rVV10 gives -0.24 eV.", "r²SCAN+rVV10": -0.19, "HSE06-D3(BJ)": -0.22, "rev-vdW-DF2": -0.13, "RPBE": -0.09}, {"member": "InAs", "note": "On a finer k-mesh, r²SCAN+rVV10 gives -0.14 eV.", "r²SCAN+rVV10": -0.11, "HSE06-D3(BJ)": -0.15, "rev-vdW-DF2": -0.06, "RPBE": -0.01}, {"member": "InP", "note": "Its own record lists a doubt.", "r²SCAN+rVV10": -0.28, "HSE06-D3(BJ)": -0.3, "rev-vdW-DF2": -0.16, "RPBE": -0.17}, {"member": "InSb", "note": "The program warned of one of its states in RPBE.", "r²SCAN+rVV10": -0.12, "HSE06-D3(BJ)": -0.17, "rev-vdW-DF2": -0.08, "RPBE": -0.02}], "agreement": {"margin": 0.03, "all methods but RPBE": {"on_each_member's_sign": {"agree": 8, "disagree": 0}, "on_each_pair's_order": {"agree": 18, "disagree": 0, "too_close_to_tell": 10}}, "all methods": {"on_each_member's_sign": {"agree": 6, "disagree": 0, "too_close_to_tell": 2}, "on_each_pair's_order": {"agree": 18, "disagree": 1, "too_close_to_tell": 9}}, "HSE06-D3(BJ) against r²SCAN+rVV10": {"on_each_member's_sign": {"agree": 8, "disagree": 0}, "on_each_pair's_order": {"agree": 22, "disagree": 0, "too_close_to_tell": 6}, "mean_difference": -0.05, "mean_absolute_difference_as_percent_of_the_mean_size": 22.7, "mean_absolute_difference_in_changes_between_members_as_percent_of_their_mean_size": 30.4}, "rev-vdW-DF2 against r²SCAN+rVV10": {"on_each_member's_sign": {"agree": 8, "disagree": 0}, "on_each_pair's_order": {"agree": 18, "disagree": 0, "too_close_to_tell": 10}, "mean_difference": 0.0687, "mean_absolute_difference_as_percent_of_the_mean_size": 31.2, "mean_absolute_difference_in_changes_between_members_as_percent_of_their_mean_size": 38.3}, "RPBE against r²SCAN+rVV10": {"on_each_member's_sign": {"agree": 6, "disagree": 0, "too_close_to_tell": 2}, "on_each_pair's_order": {"agree": 19, "disagree": 0, "too_close_to_tell": 9}, "mean_difference": 0.0862, "mean_absolute_difference_as_percent_of_the_mean_size": 39.2, "mean_absolute_difference_in_changes_between_members_as_percent_of_their_mean_size": 39.5}}}]}